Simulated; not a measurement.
{"material": "Cu on β-Ga₂O₃(010)", "family": "contacts to zinc oxide and gallium oxide", "design": {"semiconductor": "beta-Ga2O3", "face": "(010)", "contact": "Cu"}, "name": "Cu on β-Ga₂O₃(010)", "semiconductor": "beta-Ga2O3", "semiconductor_face": "(010)", "contact": "Cu", "contact_structure": "fcc", "contact_space_group": "Fm-3m", "spin": "none, so any magnetic order is left out", "terminating_element": null, "segregated_element": null, "method": "Periodic cells of alternating semiconductor and contact, each with two interfaces and its own orientation of the contact, which takes the strain. The learned potential PET-MAD chose each cell's endings and arrangement. The DFT code then relaxed all but the semiconductor's middle in r²SCAN (PAW, 480 eV). A barrier joins r²SCAN's Fermi level to the bulk's HSE06 band edges through the electrostatic potential in that middle. It and the interface energy are means of the cell's two interfaces. The interface energy is against the bulk semiconductor and the strained contact, whose strain energy is the learned potential's, at the chemical potentials given, which are in the middle of any range that is left free, and against the pure element for any added atoms. That with no reservoir has each cell at the potentials that favour it least, of those that the two crystals allow. A relaxation has settled once its forces are under 0.12 eV/Å and the next step promises under 0.03 eV, or once they are under 0.35 eV/Å and two steps have gained under 0.03 eV.", "check_against_measurements": {"summary": "This method failed its comparison with measurements on such contacts. Against published electron barriers of 28 contacts on ZnO and β-Ga₂O₃, it was 0.57 eV off (root mean square), and 0.28 eV too low on average. The difference between two contacts was 0.75 eV off, which is worse than the 0.25 eV of predicting none, as it makes barriers vary with the metal far more than measured ones do. Compounds and interface energies are unchecked. That comparison came before the search was made to favour stoichiometric faces, and a rerun of most of its cases was still worse than predicting none. The calculated gaps of ZnO and β-Ga₂O₃ are only 2.50 and 4.19 eV, against a measured 3.35 (as quoted in Allen's thesis, University of Canterbury, 2008) and 4.88 (as quoted by Mock et al., Physical Review B 96, 245205, 2017), so hole barriers are probably too low. So these values are this method's, and aren't known to be a real contact's.", "properties": {}}, "notes": ["every interface is clean and at 0 K; the search lets the outer 3 to 4 Å of each crystal mix, which for a reactive metal can take up most or all of the contact, as that may be only 11 Å thick", "the search is short and can miss the lowest arrangement, and the barriers have no image lowering or band bending", "the k-mesh is shifted to leave out the zone's centre, so states at a band's very edge aren't sampled; a negative barrier means that the Fermi level lies in the band, and its size is rough", "in choosing the cells, any more or less O than a stoichiometric face has was priced at whichever end of the semiconductor's range of chemical potentials favours it least"], "caution": "Some of these results are doubtful; see the notes after them.", "electron_barrier_eV": 1.31, "hole_barrier_eV": 2.87, "hse06_band_gap_eV": 4.19, "interface_energy_J_per_m2": 2.19, "interface_energy_with_no_reservoir_J_per_m2": 2.19, "values_are": "means over the cells", "cells_without_a_result": 0, "barrier_standard_error_eV": 0.19, "barrier_standard_error_is": "from the 0.27 eV by which such a contact's cells usually scatter", "chemical_potentials_against_the_elements_eV": {"Ga": -2.61, "O": -1.74, "Cu": 0.0}, "cells": [{"contact_face": "(100)", "contact_strains_percent": [3.4, -5.0], "area_angstrom2": 69.1, "formula": "Cu88Ga68O102", "electron_barrier_eV": 1.24, "hole_barrier_eV": 2.95, "interface_energy_J_per_m2": 2.2, "k_mesh": [6, 2, 1], "largest_force_eV_per_angstrom": 0.103, "relaxation_settled": true, "thickest_mixed_layer_angstrom": 0.0, "contact_atoms": 88, "contact_atoms_over_3.6_angstrom_from_the_semiconductors": 64, "structure_from_the_learned_potential": {"lattice_angstrom": [[5.808, 0.0, 0.0], [2.884, 11.902, 0.0], [3.052, 2.68, 40.849]], "species": ["Cu", "Cu", "Cu", "Cu", "Cu", "Cu", "Cu", "Cu", "Cu", "Cu", "Cu", "Cu", "Cu", "Cu", "Cu", "Cu", "Cu", "Cu", "Cu", "Cu", "Cu", "Cu", "O", "O", "O", "Ga", "Ga", "O", "O", "O", "Ga", "Ga", "O", "Ga", "Ga", "Ga", "O", "O", "Ga", "O", "O", "O", "O", "O", "Ga", "O", "Ga", "O", "O", "O", "Ga", "Ga", "O", "O", "O", "Ga", "Ga", "O", "O", "Ga", "Ga", "O", "Ga", "Ga", "Ga", "Ga", "O", "O", "O", "O", "O", "O", "Ga", "Ga", "Ga", "Ga", "O", "O", "O", "O", "O", "O", "Ga", "Ga", "Ga", "Ga", "O", "O", "O", "O", "O", "O", "Ga", "Ga", "Ga", "Ga", "O", "O", "O", "O", "O", "O", "Ga", "Ga", "Ga", "Ga", "O", "O", "O", "O", "O", "O", "Ga", "Ga", "Ga", "Ga", "O", "O", "O", "O", "O", "O", "Ga", "Ga", "Ga", "Ga", "O", "O", "O", "O", "O", "O", "Ga", "Ga", "Ga", "Ga", "O", "O", "O", "O", "O", "O", "Ga", "Ga", "Ga", "Ga", "O", "O", "O", "O", "O", "O", "O", "Ga", "O", "Ga", "O", "Ga", "Ga", "O", "O", "O", "Ga", "Ga", "O", "O", "O", "Ga", "O", "Ga", "O", "O", "O", "O", "O", "Ga", "O", "O", "Ga", "Ga", "Ga", "O", "Ga", "Ga", "O", "O", "O", "Ga", "Ga", "O", "O", "O", "Cu", "Cu", "Cu", "Cu", "Cu", "Cu", "Cu", "Cu", "Cu", "Cu", "Cu", "Cu", "Cu", "Cu", "Cu", "Cu", "Cu", "Cu", "Cu", "Cu", "Cu", "Cu", "Cu", "Cu", "Cu", "Cu", "Cu", "Cu", "Cu", "Cu", "Cu", "Cu", "Cu", "Cu", "Cu", "Cu", "Cu", "Cu", "Cu", "Cu", "Cu", "Cu", "Cu", "Cu", "Cu", "Cu", "Cu", "Cu", "Cu", "Cu", "Cu", "Cu", "Cu", "Cu", "Cu", "Cu", "Cu", "Cu", "Cu", "Cu", "Cu", "Cu", "Cu", "Cu", "Cu", "Cu"], "cartesian_positions_angstrom": [[2.669, 0.412, -16.075], [6.638, 10.076, -16.042], [1.517, 2.48, -15.932], [3.127, 11.171, -15.979], [2.99, 5.837, -15.849], [4.151, 8.945, -15.896], [5.033, 1.462, -15.891], [6.322, 4.703, -15.82], [4.076, 3.626, -15.827], [1.859, 7.925, -15.814], [5.335, 6.866, -15.754], [2.298, 4.129, -14.33], [4.917, 10.736, -14.449], [5.962, 8.603, -14.153], [7.179, 11.675, -14.282], [3.095, 1.873, -14.142], [2.534, 9.577, -14.022], [5.838, 3.068, -13.967], [3.62, 7.388, -13.948], [4.621, 5.15, -13.899], [0.773, 0.74, -13.919], [7.079, 6.33, -13.885], [2.838, 6.133, -12.315], [5.752, 5.918, -12.281], [5.984, 1.989, -12.241], [4.405, 0.989, -12.224], [4.272, 10.802, -12.187], [5.815, 9.686, -12.129], [2.922, 2.153, -12.06], [2.782, 9.725, -12.066], [3.006, 4.132, -12.029], [5.635, 7.782, -11.888], [1.584, 3.936, -10.71], [5.828, 4.927, -10.695], [2.838, 6.994, -10.67], [1.412, 1.89, -10.713], [4.339, 0.004, -10.681], [4.395, 11.853, -10.685], [7.314, 9.973, -10.661], [7.06, 7.953, -10.593], [4.21, 4.096, -10.604], [4.43, 7.857, -10.496], [5.99, 1.964, -9.195], [2.79, 2.084, -9.173], [4.373, 1.085, -9.161], [5.911, 9.824, -9.139], [4.326, 10.81, -9.14], [2.713, 9.934, -9.13], [2.812, 5.985, -9.12], [5.854, 5.895, -9.124], [3.0, 4.068, -9.056], [5.696, 7.825, -9.004], [4.315, 0.068, -7.63], [4.385, 11.852, -7.626], [1.586, 3.87, -7.619], [2.873, 7.024, -7.594], [5.814, 4.857, -7.6], [4.208, 3.974, -7.58], [7.103, 8.017, -7.587], [1.36, 1.875, -7.619], [7.326, 10.036, -7.598], [4.475, 7.912, -7.55], [4.339, 10.831, -6.081], [4.353, 1.078, -6.081], [2.986, 4.056, -6.054], [5.71, 7.836, -6.044], [2.727, 9.953, -6.089], [5.965, 1.959, -6.1], [5.924, 9.845, -6.094], [2.766, 2.061, -6.096], [2.841, 5.988, -6.08], [5.853, 5.899, -6.088], [5.802, 4.873, -4.557], [2.89, 7.029, -4.557], [7.328, 10.013, -4.557], [1.364, 1.888, -4.557], [4.192, 3.996, -4.557], [4.5, 7.906, -4.557], [1.58, 3.888, -4.557], [7.111, 8.013, -4.557], [4.309, 0.045, -4.557], [4.382, 11.857, -4.557], [4.339, 10.824, -3.038], [4.352, 1.078, -3.038], [2.982, 4.062, -3.038], [5.709, 7.839, -3.038], [2.729, 9.947, -3.038], [5.962, 1.955, -3.038], [5.926, 9.839, -3.038], [2.766, 2.062, -3.038], [2.847, 5.996, -3.038], [5.844, 5.906, -3.038], [5.802, 4.873, -1.519], [2.89, 7.029, -1.519], [7.328, 10.013, -1.519], [1.364, 1.888, -1.519], [4.192, 3.996, -1.519], [4.5, 7.906, -1.519], [1.58, 3.888, -1.519], [7.111, 8.013, -1.519], [4.309, 0.045, -1.519], [4.382, 11.857, -1.519], [4.339, 10.824, 0.0], [4.352, 1.078, 0.0], [2.982, 4.062, 0.0], [5.709, 7.839, 0.0], [2.729, 9.947, 0.0], [5.962, 1.955, 0.0], [5.926, 9.839, 0.0], [2.766, 2.062, 0.0], [2.847, 5.996, 0.0], [5.844, 5.906, 0.0], [5.802, 4.873, 1.519], [2.89, 7.029, 1.519], [7.328, 10.013, 1.519], [1.364, 1.888, 1.519], [4.192, 3.996, 1.519], [4.5, 7.906, 1.519], [1.58, 3.888, 1.519], [7.111, 8.013, 1.519], [4.309, 0.045, 1.519], [4.382, 11.857, 1.519], [4.339, 10.824, 3.038], [4.352, 1.078, 3.038], [2.982, 4.062, 3.038], [5.709, 7.839, 3.038], [2.729, 9.947, 3.038], [5.962, 1.955, 3.038], [5.926, 9.839, 3.038], [2.766, 2.062, 3.038], [2.847, 5.996, 3.038], [5.844, 5.906, 3.038], [5.802, 4.873, 4.557], [2.89, 7.029, 4.557], [7.328, 10.013, 4.557], [1.364, 1.888, 4.557], [4.192, 3.996, 4.557], [4.5, 7.906, 4.557], [1.58, 3.888, 4.557], [7.111, 8.013, 4.557], [4.309, 0.045, 4.557], [4.382, 11.857, 4.557], [4.339, 10.831, 6.081], [4.353, 1.078, 6.081], [2.986, 4.056, 6.055], [5.71, 7.837, 6.044], [2.727, 9.954, 6.09], [5.964, 1.96, 6.098], [5.924, 9.845, 6.094], [2.766, 2.061, 6.098], [2.841, 5.988, 6.081], [5.853, 5.9, 6.087], [4.476, 7.913, 7.549], [7.326, 10.037, 7.599], [7.104, 8.018, 7.588], [1.359, 1.876, 7.618], [4.209, 3.975, 7.58], [5.815, 4.858, 7.599], [2.874, 7.025, 7.594], [1.587, 3.87, 7.619], [4.386, 11.854, 7.625], [4.315, 0.069, 7.632], [5.696, 7.827, 9.004], [3.002, 4.069, 9.056], [5.855, 5.897, 9.122], [2.812, 5.986, 9.12], [2.713, 9.938, 9.132], [4.326, 10.813, 9.141], [5.911, 9.826, 9.138], [4.374, 1.087, 9.162], [2.791, 2.086, 9.176], [5.991, 1.966, 9.194], [4.432, 7.855, 10.495], [4.21, 4.097, 10.605], [7.06, 7.954, 10.594], [7.313, 9.977, 10.664], [4.398, 11.858, 10.685], [4.34, 0.009, 10.685], [2.837, 6.998, 10.668], [1.413, 1.894, 10.713], [5.828, 4.929, 10.693], [1.585, 3.938, 10.709], [5.634, 7.783, 11.89], [3.005, 4.139, 12.028], [2.789, 9.725, 12.06], [2.925, 2.162, 12.067], [5.819, 9.689, 12.122], [4.277, 10.804, 12.185], [4.41, 0.999, 12.224], [5.986, 1.994, 12.241], [5.753, 5.919, 12.279], [2.838, 6.128, 12.308], [7.093, 6.313, 13.882], [0.77, 0.73, 13.923], [4.642, 5.14, 13.911], [3.635, 7.375, 13.941], [5.86, 3.06, 13.978], [2.55, 9.569, 14.013], [3.085, 1.852, 14.142], [5.975, 8.596, 14.147], [7.185, 11.666, 14.274], [2.318, 4.117, 14.337], [4.926, 10.736, 14.446], [5.356, 6.852, 15.748], [1.879, 7.912, 15.799], [4.091, 3.611, 15.842], [6.344, 4.691, 15.83], [5.039, 1.447, 15.898], [4.165, 8.931, 15.879], [3.015, 5.824, 15.85], [3.128, 11.154, 15.974], [1.533, 2.47, 15.948], [6.649, 10.063, 16.029], [2.683, 0.402, 16.082], [4.689, 5.254, 17.667], [2.316, 4.172, 17.656], [5.728, 3.084, 17.73], [5.921, 8.41, 17.701], [3.584, 7.368, 17.703], [7.04, 6.304, 17.641], [7.277, 11.72, 17.785], [4.859, 10.581, 17.724], [2.51, 9.507, 17.749], [3.375, 2.033, 17.744], [0.921, 0.881, 17.767], [2.954, 5.774, 19.51], [6.408, 4.708, 19.503], [4.035, 3.641, 19.524], [4.224, 8.974, 19.533], [1.85, 7.897, 19.513], [5.311, 6.832, 19.523], [2.651, 0.334, 19.513], [3.164, 11.142, 19.544], [6.576, 10.048, 19.518], [1.639, 2.535, 19.512], [5.06, 1.448, 19.552], [7.05, 6.326, 21.339], [4.692, 5.248, 21.345], [2.302, 4.163, 21.297], [2.498, 9.507, 21.326], [5.945, 8.443, 21.349], [3.603, 7.385, 21.352], [0.95, 0.875, 21.324], [7.25, 11.676, 21.302], [4.869, 10.591, 21.333], [5.734, 3.075, 21.329], [3.336, 1.966, 21.292], [5.336, 6.862, 23.213], [2.955, 5.776, 23.132], [6.416, 4.734, 23.129], [6.604, 10.058, 23.135], [4.244, 8.992, 23.204], [1.898, 7.94, 23.19], [5.026, 1.387, 23.102], [2.673, 0.31, 23.087], [3.142, 11.108, 23.126], [3.975, 3.585, 23.079], [1.641, 2.528, 23.069]]}, "structure_relaxed_in_r2scan": {"lattice_angstrom": [[5.808, 0.0, 0.0], [2.884, 11.902, 0.0], [3.054, 2.696, 40.886]], "species": ["Cu", "Cu", "Cu", "Cu", "Cu", "Cu", "Cu", "Cu", "Cu", "Cu", "Cu", "Cu", "Cu", "Cu", "Cu", "Cu", "Cu", "Cu", "Cu", "Cu", "Cu", "Cu", "O", "O", "O", "Ga", "Ga", "O", "O", "O", "Ga", "Ga", "O", "Ga", "Ga", "Ga", "O", "O", "Ga", "O", "O", "O", "O", "O", "Ga", "O", "Ga", "O", "O", "O", "Ga", "Ga", "O", "O", "O", "Ga", "Ga", "O", "O", "Ga", "Ga", "O", "Ga", "Ga", "Ga", "Ga", "O", "O", "O", "O", "O", "O", "Ga", "Ga", "Ga", "Ga", "O", "O", "O", "O", "O", "O", "Ga", "Ga", "Ga", "Ga", "O", "O", "O", "O", "O", "O", "Ga", "Ga", "Ga", "Ga", "O", "O", "O", "O", "O", "O", "Ga", "Ga", "Ga", "Ga", "O", "O", "O", "O", "O", "O", "Ga", "Ga", "Ga", "Ga", "O", "O", "O", "O", "O", "O", "Ga", "Ga", "Ga", "Ga", "O", "O", "O", "O", "O", "O", "Ga", "Ga", "Ga", "Ga", "O", "O", "O", "O", "O", "O", "Ga", "Ga", "Ga", "Ga", "O", "O", "O", "O", "O", "O", "O", "Ga", "O", "Ga", "O", "Ga", "Ga", "O", "O", "O", "Ga", "Ga", "O", "O", "O", "Ga", "O", "Ga", "O", "O", "O", "O", "O", "Ga", "O", "O", "Ga", "Ga", "Ga", "O", "Ga", "Ga", "O", "O", "O", "Ga", "Ga", "O", "O", "O", "Cu", "Cu", "Cu", "Cu", "Cu", "Cu", "Cu", "Cu", "Cu", "Cu", "Cu", "Cu", "Cu", "Cu", "Cu", "Cu", "Cu", "Cu", "Cu", "Cu", "Cu", "Cu", "Cu", "Cu", "Cu", "Cu", "Cu", "Cu", "Cu", "Cu", "Cu", "Cu", "Cu", "Cu", "Cu", "Cu", "Cu", "Cu", "Cu", "Cu", "Cu", "Cu", "Cu", "Cu", "Cu", "Cu", "Cu", "Cu", "Cu", "Cu", "Cu", "Cu", "Cu", "Cu", "Cu", "Cu", "Cu", "Cu", "Cu", "Cu", "Cu", "Cu", "Cu", "Cu", "Cu", "Cu"], "cartesian_positions_angstrom": [[2.664, 0.384, -16.088], [6.632, 10.05, -16.054], [1.513, 2.456, -15.946], [3.111, 11.139, -15.991], [2.994, 5.813, -15.856], [4.138, 8.913, -15.907], [5.034, 1.435, -15.899], [6.344, 4.679, -15.838], [4.087, 3.604, -15.832], [1.86, 7.895, -15.822], [5.32, 6.823, -15.784], [2.311, 4.109, -14.332], [4.905, 10.699, -14.458], [5.947, 8.562, -14.199], [7.162, 11.648, -14.273], [3.09, 1.852, -14.156], [2.515, 9.538, -14.004], [5.871, 3.034, -13.965], [3.621, 7.354, -13.939], [4.663, 5.126, -13.923], [0.772, 0.705, -13.936], [7.075, 6.316, -13.89], [2.833, 6.126, -12.314], [5.751, 5.929, -12.261], [5.962, 1.999, -12.223], [4.392, 0.98, -12.218], [4.303, 10.821, -12.18], [5.837, 9.722, -12.028], [2.906, 2.142, -12.025], [2.803, 9.745, -12.056], [3.022, 4.121, -12.032], [5.636, 7.81, -11.912], [1.596, 3.947, -10.68], [5.837, 4.943, -10.689], [2.836, 6.991, -10.679], [1.398, 1.906, -10.72], [4.342, 0.0, -10.661], [4.379, 11.88, -10.664], [7.322, 9.974, -10.671], [7.06, 7.95, -10.57], [4.223, 4.102, -10.596], [4.434, 7.841, -10.497], [5.986, 1.961, -9.174], [2.786, 2.083, -9.137], [4.369, 1.083, -9.16], [5.908, 9.835, -9.093], [4.325, 10.824, -9.145], [2.712, 9.95, -9.12], [2.818, 5.981, -9.118], [5.853, 5.906, -9.108], [3.004, 4.066, -9.071], [5.694, 7.836, -9.02], [4.315, 0.063, -7.624], [4.376, 11.865, -7.621], [1.59, 3.885, -7.602], [2.874, 7.013, -7.596], [5.814, 4.871, -7.595], [4.205, 3.997, -7.574], [7.103, 8.008, -7.573], [1.364, 1.886, -7.626], [7.32, 10.031, -7.605], [4.479, 7.892, -7.545], [4.337, 10.839, -6.09], [4.354, 1.074, -6.086], [2.982, 4.05, -6.064], [5.713, 7.847, -6.054], [2.721, 9.972, -6.085], [5.97, 1.943, -6.092], [5.924, 9.857, -6.074], [2.766, 2.054, -6.079], [2.841, 5.983, -6.073], [5.848, 5.909, -6.076], [5.802, 4.873, -4.557], [2.89, 7.029, -4.557], [7.328, 10.013, -4.557], [1.364, 1.888, -4.557], [4.192, 3.996, -4.557], [4.5, 7.906, -4.557], [1.58, 3.888, -4.557], [7.111, 8.013, -4.557], [4.309, 0.045, -4.557], [4.382, 11.857, -4.557], [4.339, 10.824, -3.038], [4.352, 1.078, -3.038], [2.982, 4.062, -3.038], [5.709, 7.839, -3.038], [2.729, 9.947, -3.038], [5.962, 1.955, -3.038], [5.926, 9.839, -3.038], [2.766, 2.062, -3.038], [2.847, 5.996, -3.038], [5.844, 5.906, -3.038], [5.802, 4.873, -1.519], [2.89, 7.029, -1.519], [7.328, 10.013, -1.519], [1.364, 1.888, -1.519], [4.192, 3.996, -1.519], [4.5, 7.906, -1.519], [1.58, 3.888, -1.519], [7.111, 8.013, -1.519], [4.309, 0.045, -1.519], [4.382, 11.857, -1.519], [4.339, 10.824, 0.0], [4.352, 1.078, 0.0], [2.982, 4.062, 0.0], [5.709, 7.839, 0.0], [2.729, 9.947, 0.0], [5.962, 1.955, 0.0], [5.926, 9.839, 0.0], [2.766, 2.062, 0.0], [2.847, 5.996, 0.0], [5.844, 5.906, 0.0], [5.802, 4.873, 1.519], [2.89, 7.029, 1.519], [7.328, 10.013, 1.519], [1.364, 1.888, 1.519], [4.192, 3.996, 1.519], [4.5, 7.906, 1.519], [1.58, 3.888, 1.519], [7.111, 8.013, 1.519], [4.309, 0.045, 1.519], [4.382, 11.857, 1.519], [4.339, 10.824, 3.038], [4.352, 1.078, 3.038], [2.982, 4.062, 3.038], [5.709, 7.839, 3.038], [2.729, 9.947, 3.038], [5.962, 1.955, 3.038], [5.926, 9.839, 3.038], [2.766, 2.062, 3.038], [2.847, 5.996, 3.038], [5.844, 5.906, 3.038], [5.802, 4.873, 4.557], [2.89, 7.029, 4.557], [7.328, 10.013, 4.557], [1.364, 1.888, 4.557], [4.192, 3.996, 4.557], [4.5, 7.906, 4.557], [1.58, 3.888, 4.557], [7.111, 8.013, 4.557], [4.309, 0.045, 4.557], [4.382, 11.857, 4.557], [4.337, 10.84, 6.089], [4.355, 1.075, 6.086], [2.983, 4.05, 6.066], [5.714, 7.846, 6.052], [2.721, 9.972, 6.084], [5.971, 1.944, 6.092], [5.924, 9.858, 6.073], [2.766, 2.054, 6.078], [2.842, 5.982, 6.071], [5.847, 5.908, 6.077], [4.48, 7.894, 7.543], [7.319, 10.032, 7.603], [7.104, 8.008, 7.57], [1.365, 1.889, 7.626], [4.204, 3.998, 7.578], [5.814, 4.872, 7.598], [2.875, 7.014, 7.593], [1.59, 3.887, 7.605], [4.376, 11.867, 7.62], [4.317, 0.065, 7.624], [5.696, 7.838, 9.015], [3.006, 4.069, 9.078], [5.852, 5.906, 9.113], [2.819, 5.984, 9.116], [2.711, 9.95, 9.116], [4.325, 10.825, 9.142], [5.909, 9.839, 9.089], [4.372, 1.084, 9.16], [2.789, 2.085, 9.139], [5.989, 1.962, 9.178], [4.434, 7.853, 10.488], [4.221, 4.11, 10.606], [7.059, 7.956, 10.563], [7.322, 9.975, 10.668], [4.38, 11.88, 10.66], [4.347, 0.001, 10.662], [2.837, 7.002, 10.671], [1.406, 1.907, 10.72], [5.838, 4.948, 10.698], [1.596, 3.95, 10.687], [5.632, 7.816, 11.903], [3.019, 4.13, 12.047], [2.805, 9.747, 12.051], [2.91, 2.138, 12.023], [5.841, 9.724, 12.029], [4.305, 10.825, 12.178], [4.397, 0.988, 12.214], [5.973, 1.996, 12.231], [5.757, 5.943, 12.269], [2.84, 6.152, 12.306], [7.093, 6.306, 13.884], [0.782, 0.708, 13.928], [4.672, 5.116, 13.936], [3.635, 7.345, 13.924], [5.887, 3.034, 13.975], [2.529, 9.534, 13.998], [3.096, 1.85, 14.156], [5.956, 8.563, 14.19], [7.171, 11.647, 14.266], [2.329, 4.109, 14.34], [4.914, 10.704, 14.451], [5.339, 6.818, 15.773], [1.878, 7.893, 15.808], [4.1, 3.6, 15.845], [6.364, 4.676, 15.845], [5.046, 1.431, 15.898], [4.156, 8.907, 15.887], [3.012, 5.81, 15.865], [3.116, 11.131, 15.982], [1.536, 2.461, 15.963], [6.644, 10.049, 16.036], [2.679, 0.383, 16.087], [4.686, 5.233, 17.685], [2.318, 4.158, 17.68], [5.723, 3.066, 17.749], [5.92, 8.391, 17.724], [3.585, 7.353, 17.723], [7.04, 6.29, 17.663], [7.283, 11.711, 17.793], [4.858, 10.563, 17.724], [2.501, 9.488, 17.762], [3.37, 2.018, 17.743], [0.919, 0.866, 17.771], [2.957, 5.762, 19.533], [6.407, 4.694, 19.523], [4.028, 3.621, 19.542], [4.225, 8.964, 19.545], [1.851, 7.881, 19.524], [5.308, 6.814, 19.546], [2.655, 0.324, 19.519], [3.165, 11.127, 19.552], [6.58, 10.042, 19.53], [1.632, 2.517, 19.526], [5.053, 1.434, 19.568], [7.048, 6.313, 21.358], [4.682, 5.227, 21.368], [2.295, 4.148, 21.315], [2.498, 9.494, 21.337], [5.951, 8.432, 21.356], [3.608, 7.377, 21.374], [0.944, 0.86, 21.338], [7.256, 11.668, 21.318], [4.868, 10.581, 21.344], [5.73, 3.061, 21.356], [3.334, 1.954, 21.31], [5.337, 6.851, 23.224], [2.949, 5.761, 23.144], [6.414, 4.724, 23.158], [6.609, 10.048, 23.148], [4.255, 8.988, 23.215], [1.902, 7.928, 23.208], [5.023, 1.374, 23.132], [2.662, 0.295, 23.101], [3.14, 11.094, 23.142], [3.969, 3.572, 23.108], [1.637, 2.514, 23.093]]}}, {"contact_face": "(100)", "contact_strains_percent": [3.5, -5.1], "area_angstrom2": 69.1, "formula": "Cu88Ga60O90", "electron_barrier_eV": 1.38, "hole_barrier_eV": 2.8, "interface_energy_J_per_m2": 2.18, "k_mesh": [6, 2, 1], "largest_force_eV_per_angstrom": 0.081, "relaxation_settled": true, "thickest_mixed_layer_angstrom": 0.0, "contact_atoms": 88, "contact_atoms_over_3.6_angstrom_from_the_semiconductors": 63, "structure_from_the_learned_potential": {"lattice_angstrom": [[5.808, 0.0, 0.0], [2.884, 11.902, 0.0], [0.39, 3.791, 37.869]], "species": ["Cu", "Cu", "Cu", "Cu", "Cu", "Cu", "Cu", "Cu", "Cu", "Cu", "Cu", "Cu", "Cu", "Cu", "Cu", "Cu", "Cu", "Cu", "Cu", "Cu", "Cu", "Cu", "O", "O", "Ga", "Ga", "O", "O", "O", "O", "Ga", "Ga", "Ga", "Ga", "Ga", "Ga", "O", "O", "O", "O", "O", "O", "O", "O", "O", "O", "O", "O", "Ga", "Ga", "Ga", "Ga", "Ga", "Ga", "Ga", "Ga", "O", "O", "O", "O", "O", "O", "Ga", "Ga", "Ga", "Ga", "O", "O", "O", "O", "O", "O", "Ga", "Ga", "Ga", "Ga", "O", "O", "O", "O", "O", "O", "Ga", "Ga", "Ga", "Ga", "O", "O", "O", "O", "O", "O", "Ga", "Ga", "Ga", "Ga", "O", "O", "O", "O", "O", "O", "Ga", "Ga", "Ga", "Ga", "O", "O", "O", "O", "O", "O", "Ga", "Ga", "Ga", "Ga", "O", "O", "O", "O", "O", "O", "Ga", "Ga", "Ga", "Ga", "O", "O", "O", "O", "O", "O", "Ga", "Ga", "Ga", "Ga", "O", "O", "O", "O", "O", "O", "Ga", "Ga", "Ga", "Ga", "O", "O", "O", "O", "O", "O", "O", "O", "O", "O", "O", "O", "Ga", "Ga", "Ga", "Ga", "Ga", "Ga", "O", "O", "O", "O", "Ga", "Ga", "O", "O", "Cu", "Cu", "Cu", "Cu", "Cu", "Cu", "Cu", "Cu", "Cu", "Cu", "Cu", "Cu", "Cu", "Cu", "Cu", "Cu", "Cu", "Cu", "Cu", "Cu", "Cu", "Cu", "Cu", "Cu", "Cu", "Cu", "Cu", "Cu", "Cu", "Cu", "Cu", "Cu", "Cu", "Cu", "Cu", "Cu", "Cu", "Cu", "Cu", "Cu", "Cu", "Cu", "Cu", "Cu", "Cu", "Cu", "Cu", "Cu", "Cu", "Cu", "Cu", "Cu", "Cu", "Cu", "Cu", "Cu", "Cu", "Cu", "Cu", "Cu", "Cu", "Cu", "Cu", "Cu", "Cu", "Cu"], "cartesian_positions_angstrom": [[3.797, 4.828, -14.536], [4.884, 7.093, -14.532], [2.515, 8.123, -14.497], [6.167, 3.8, -14.499], [7.242, 5.962, -14.514], [6.962, 11.402, -14.321], [1.729, 0.516, -14.32], [5.89, 9.216, -14.35], [2.796, 2.704, -14.358], [5.071, 1.655, -14.324], [3.618, 10.265, -14.319], [3.206, 6.445, -12.887], [5.475, 5.476, -12.882], [7.671, 9.694, -12.788], [1.017, 2.226, -12.791], [1.97, 4.462, -12.518], [6.712, 7.464, -12.522], [4.37, 3.352, -12.484], [4.31, 8.568, -12.481], [3.384, 1.134, -12.432], [5.308, 10.783, -12.423], [5.804, 0.009, -12.389], [4.32, 0.13, -10.802], [4.374, 11.772, -10.801], [2.842, 7.042, -10.642], [5.844, 4.853, -10.641], [1.608, 3.808, -10.558], [7.082, 8.094, -10.557], [4.326, 8.121, -10.545], [4.362, 3.773, -10.543], [1.48, 1.811, -10.475], [7.21, 10.091, -10.471], [4.398, 1.045, -9.181], [4.293, 10.856, -9.181], [5.647, 7.854, -9.157], [3.041, 4.044, -9.154], [2.861, 5.976, -9.151], [5.831, 5.923, -9.153], [2.813, 2.006, -9.102], [5.876, 9.891, -9.103], [2.667, 10.045, -9.094], [6.024, 1.856, -9.097], [4.387, 11.842, -7.615], [4.307, 0.06, -7.613], [4.202, 3.983, -7.609], [4.488, 7.918, -7.61], [1.588, 3.868, -7.624], [7.103, 8.033, -7.624], [2.875, 7.037, -7.614], [5.815, 4.864, -7.614], [1.381, 1.872, -7.532], [7.309, 10.029, -7.53], [4.342, 10.824, -6.079], [4.349, 1.079, -6.078], [2.989, 4.077, -6.076], [5.702, 7.824, -6.078], [2.738, 9.934, -6.069], [5.952, 1.968, -6.07], [5.924, 9.834, -6.08], [2.767, 2.067, -6.08], [2.844, 6.004, -6.096], [5.851, 5.897, -6.096], [5.802, 4.873, -4.557], [2.89, 7.029, -4.557], [7.328, 10.013, -4.557], [1.364, 1.888, -4.557], [4.192, 3.996, -4.557], [4.5, 7.906, -4.557], [1.58, 3.888, -4.557], [7.111, 8.013, -4.557], [4.309, 0.045, -4.557], [4.382, 11.857, -4.557], [4.339, 10.824, -3.038], [4.352, 1.078, -3.038], [2.982, 4.062, -3.038], [5.709, 7.839, -3.038], [2.729, 9.947, -3.038], [5.962, 1.955, -3.038], [5.926, 9.839, -3.038], [2.766, 2.062, -3.038], [2.847, 5.996, -3.038], [5.844, 5.906, -3.038], [5.802, 4.873, -1.519], [2.89, 7.029, -1.519], [7.328, 10.013, -1.519], [1.364, 1.888, -1.519], [4.192, 3.996, -1.519], [4.5, 7.906, -1.519], [1.58, 3.888, -1.519], [7.111, 8.013, -1.519], [4.309, 0.045, -1.519], [4.382, 11.857, -1.519], [4.339, 10.824, 0.0], [4.352, 1.078, 0.0], [2.982, 4.062, 0.0], [5.709, 7.839, 0.0], [2.729, 9.947, 0.0], [5.962, 1.955, 0.0], [5.926, 9.839, 0.0], [2.766, 2.062, 0.0], [2.847, 5.996, 0.0], [5.844, 5.906, 0.0], [5.802, 4.873, 1.519], [2.89, 7.029, 1.519], [7.328, 10.013, 1.519], [1.364, 1.888, 1.519], [4.192, 3.996, 1.519], [4.5, 7.906, 1.519], [1.58, 3.888, 1.519], [7.111, 8.013, 1.519], [4.309, 0.045, 1.519], [4.382, 11.857, 1.519], [4.339, 10.824, 3.038], [4.352, 1.078, 3.038], [2.982, 4.062, 3.038], [5.709, 7.839, 3.038], [2.729, 9.947, 3.038], [5.962, 1.955, 3.038], [5.926, 9.839, 3.038], [2.766, 2.062, 3.038], [2.847, 5.996, 3.038], [5.844, 5.906, 3.038], [5.802, 4.873, 4.557], [2.89, 7.029, 4.557], [7.328, 10.013, 4.557], [1.364, 1.888, 4.557], [4.192, 3.996, 4.557], [4.5, 7.906, 4.557], [1.58, 3.888, 4.557], [7.111, 8.013, 4.557], [4.309, 0.045, 4.557], [4.382, 11.857, 4.557], [4.342, 10.823, 6.078], [4.35, 1.078, 6.079], [2.989, 4.077, 6.077], [5.702, 7.826, 6.077], [2.738, 9.935, 6.07], [5.952, 1.968, 6.068], [5.924, 9.835, 6.08], [2.768, 2.067, 6.08], [2.844, 6.004, 6.096], [5.852, 5.899, 6.095], [1.382, 1.873, 7.53], [7.31, 10.029, 7.532], [2.875, 7.037, 7.614], [5.816, 4.867, 7.613], [4.488, 7.918, 7.61], [1.588, 3.871, 7.624], [7.104, 8.033, 7.625], [4.203, 3.986, 7.609], [4.387, 11.843, 7.613], [4.308, 0.06, 7.615], [6.024, 1.859, 9.093], [2.666, 10.047, 9.097], [5.876, 9.894, 9.103], [2.814, 2.008, 9.102], [2.862, 5.979, 9.154], [5.832, 5.925, 9.153], [5.647, 7.858, 9.157], [3.041, 4.047, 9.153], [4.293, 10.858, 9.18], [4.399, 1.047, 9.182], [1.481, 1.813, 10.47], [7.21, 10.09, 10.474], [4.363, 3.77, 10.539], [4.326, 8.128, 10.545], [7.082, 8.095, 10.557], [1.609, 3.808, 10.557], [5.844, 4.85, 10.637], [2.844, 7.05, 10.643], [4.376, 11.779, 10.798], [4.32, 0.127, 10.799], [5.801, 0.01, 12.388], [5.301, 10.788, 12.43], [3.385, 1.134, 12.433], [4.31, 8.571, 12.484], [4.367, 3.358, 12.48], [1.968, 4.464, 12.517], [6.713, 7.474, 12.526], [1.007, 2.229, 12.782], [7.668, 9.701, 12.794], [5.474, 5.486, 12.874], [3.203, 6.448, 12.886], [3.615, 10.27, 14.325], [5.064, 1.66, 14.318], [2.789, 2.71, 14.345], [5.888, 9.22, 14.357], [1.72, 0.523, 14.316], [6.951, 11.409, 14.324], [7.245, 5.965, 14.51], [6.166, 3.805, 14.486], [2.517, 8.125, 14.499], [3.8, 4.83, 14.528], [4.887, 7.096, 14.533], [2.103, 4.306, 16.255], [3.165, 6.495, 16.286], [4.188, 8.706, 16.269], [5.25, 10.85, 16.19], [3.415, 1.091, 16.184], [4.495, 3.221, 16.257], [5.531, 5.423, 16.283], [6.587, 7.617, 16.265], [7.61, 9.79, 16.187], [5.796, 0.019, 16.133], [1.065, 2.144, 16.177], [3.832, 4.859, 18.057], [4.875, 7.044, 18.055], [5.909, 9.231, 18.032], [6.96, 11.391, 18.008], [5.153, 1.62, 18.015], [6.211, 3.776, 18.037], [7.26, 5.95, 18.046], [2.481, 8.143, 18.039], [3.51, 10.328, 18.015], [1.695, 0.566, 18.011], [2.769, 2.703, 18.036], [5.564, 5.388, 19.852], [6.594, 7.57, 19.827], [7.623, 9.764, 19.82], [5.785, 0.039, 19.829], [1.034, 2.196, 19.85], [2.112, 4.326, 19.859], [3.165, 6.484, 19.836], [4.199, 8.67, 19.813], [5.24, 10.857, 19.808], [3.418, 1.114, 19.828], [4.492, 3.251, 19.855], [7.272, 5.926, 21.682], [2.486, 8.099, 21.604], [3.542, 10.292, 21.583], [1.694, 0.594, 21.606], [2.771, 2.726, 21.683], [3.823, 4.866, 21.678], [4.887, 7.008, 21.598], [5.909, 9.219, 21.578], [6.968, 11.412, 21.607], [5.122, 1.673, 21.686], [6.202, 3.796, 21.734]]}, "structure_relaxed_in_r2scan": {"lattice_angstrom": [[5.808, 0.0, 0.0], [2.884, 11.902, 0.0], [0.392, 3.789, 37.963]], "species": ["Cu", "Cu", "Cu", "Cu", "Cu", "Cu", "Cu", "Cu", "Cu", "Cu", "Cu", "Cu", "Cu", "Cu", "Cu", "Cu", "Cu", "Cu", "Cu", "Cu", "Cu", "Cu", "O", "O", "Ga", "Ga", "O", "O", "O", "O", "Ga", "Ga", "Ga", "Ga", "Ga", "Ga", "O", "O", "O", "O", "O", "O", "O", "O", "O", "O", "O", "O", "Ga", "Ga", "Ga", "Ga", "Ga", "Ga", "Ga", "Ga", "O", "O", "O", "O", "O", "O", "Ga", "Ga", "Ga", "Ga", "O", "O", "O", "O", "O", "O", "Ga", "Ga", "Ga", "Ga", "O", "O", "O", "O", "O", "O", "Ga", "Ga", "Ga", "Ga", "O", "O", "O", "O", "O", "O", "Ga", "Ga", "Ga", "Ga", "O", "O", "O", "O", "O", "O", "Ga", "Ga", "Ga", "Ga", "O", "O", "O", "O", "O", "O", "Ga", "Ga", "Ga", "Ga", "O", "O", "O", "O", "O", "O", "Ga", "Ga", "Ga", "Ga", "O", "O", "O", "O", "O", "O", "Ga", "Ga", "Ga", "Ga", "O", "O", "O", "O", "O", "O", "Ga", "Ga", "Ga", "Ga", "O", "O", "O", "O", "O", "O", "O", "O", "O", "O", "O", "O", "Ga", "Ga", "Ga", "Ga", "Ga", "Ga", "O", "O", "O", "O", "Ga", "Ga", "O", "O", "Cu", "Cu", "Cu", "Cu", "Cu", "Cu", "Cu", "Cu", "Cu", "Cu", "Cu", "Cu", "Cu", "Cu", "Cu", "Cu", "Cu", "Cu", "Cu", "Cu", "Cu", "Cu", "Cu", "Cu", "Cu", "Cu", "Cu", "Cu", "Cu", "Cu", "Cu", "Cu", "Cu", "Cu", "Cu", "Cu", "Cu", "Cu", "Cu", "Cu", "Cu", "Cu", "Cu", "Cu", "Cu", "Cu", "Cu", "Cu", "Cu", "Cu", "Cu", "Cu", "Cu", "Cu", "Cu", "Cu", "Cu", "Cu", "Cu", "Cu", "Cu", "Cu", "Cu", "Cu", "Cu", "Cu"], "cartesian_positions_angstrom": [[3.801, 4.831, -14.558], [4.877, 7.091, -14.553], [2.519, 8.126, -14.506], [6.161, 3.795, -14.508], [7.238, 5.966, -14.53], [6.96, 11.395, -14.321], [1.734, 0.517, -14.317], [5.894, 9.209, -14.35], [2.799, 2.698, -14.36], [5.081, 1.644, -14.329], [3.618, 10.266, -14.322], [3.214, 6.44, -12.885], [5.466, 5.48, -12.884], [7.676, 9.682, -12.784], [1.018, 2.234, -12.79], [1.961, 4.473, -12.541], [6.728, 7.446, -12.528], [4.37, 3.358, -12.49], [4.304, 8.562, -12.475], [3.41, 1.123, -12.437], [5.296, 10.787, -12.435], [5.809, 0.008, -12.382], [4.313, 0.15, -10.786], [4.378, 11.787, -10.784], [2.839, 7.04, -10.64], [5.84, 4.854, -10.646], [1.608, 3.81, -10.543], [7.076, 8.075, -10.529], [4.316, 8.133, -10.527], [4.368, 3.755, -10.529], [1.475, 1.818, -10.464], [7.216, 10.092, -10.484], [4.396, 1.057, -9.18], [4.294, 10.855, -9.182], [5.646, 7.858, -9.17], [3.047, 4.04, -9.165], [2.862, 5.967, -9.14], [5.825, 5.925, -9.144], [2.805, 2.014, -9.073], [5.883, 9.897, -9.086], [2.667, 10.051, -9.085], [6.02, 1.867, -9.074], [4.386, 11.844, -7.609], [4.303, 0.06, -7.611], [4.203, 3.991, -7.599], [4.49, 7.907, -7.604], [1.588, 3.875, -7.596], [7.105, 8.027, -7.597], [2.875, 7.028, -7.617], [5.816, 4.872, -7.617], [1.385, 1.876, -7.535], [7.305, 10.028, -7.544], [4.339, 10.827, -6.086], [4.352, 1.073, -6.086], [2.986, 4.074, -6.088], [5.706, 7.828, -6.09], [2.731, 9.949, -6.064], [5.958, 1.953, -6.06], [5.923, 9.84, -6.067], [2.767, 2.06, -6.064], [2.847, 6.002, -6.086], [5.845, 5.9, -6.087], [5.802, 4.873, -4.557], [2.89, 7.029, -4.557], [7.328, 10.013, -4.557], [1.364, 1.888, -4.557], [4.192, 3.996, -4.557], [4.5, 7.906, -4.557], [1.58, 3.888, -4.557], [7.111, 8.013, -4.557], [4.309, 0.045, -4.557], [4.382, 11.857, -4.557], [4.339, 10.824, -3.038], [4.352, 1.078, -3.038], [2.982, 4.062, -3.038], [5.709, 7.839, -3.038], [2.729, 9.947, -3.038], [5.962, 1.955, -3.038], [5.926, 9.839, -3.038], [2.766, 2.062, -3.038], [2.847, 5.996, -3.038], [5.844, 5.906, -3.038], [5.802, 4.873, -1.519], [2.89, 7.029, -1.519], [7.328, 10.013, -1.519], [1.364, 1.888, -1.519], [4.192, 3.996, -1.519], [4.5, 7.906, -1.519], [1.58, 3.888, -1.519], [7.111, 8.013, -1.519], [4.309, 0.045, -1.519], [4.382, 11.857, -1.519], [4.339, 10.824, 0.0], [4.352, 1.078, 0.0], [2.982, 4.062, 0.0], [5.709, 7.839, 0.0], [2.729, 9.947, 0.0], [5.962, 1.955, 0.0], [5.926, 9.839, 0.0], [2.766, 2.062, 0.0], [2.847, 5.996, 0.0], [5.844, 5.906, 0.0], [5.802, 4.873, 1.519], [2.89, 7.029, 1.519], [7.328, 10.013, 1.519], [1.364, 1.888, 1.519], [4.192, 3.996, 1.519], [4.5, 7.906, 1.519], [1.58, 3.888, 1.519], [7.111, 8.013, 1.519], [4.309, 0.045, 1.519], [4.382, 11.857, 1.519], [4.339, 10.824, 3.038], [4.352, 1.078, 3.038], [2.982, 4.062, 3.038], [5.709, 7.839, 3.038], [2.729, 9.947, 3.038], [5.962, 1.955, 3.038], [5.926, 9.839, 3.038], [2.766, 2.062, 3.038], [2.847, 5.996, 3.038], [5.844, 5.906, 3.038], [5.802, 4.873, 4.557], [2.89, 7.029, 4.557], [7.328, 10.013, 4.557], [1.364, 1.888, 4.557], [4.192, 3.996, 4.557], [4.5, 7.906, 4.557], [1.58, 3.888, 4.557], [7.111, 8.013, 4.557], [4.309, 0.045, 4.557], [4.382, 11.857, 4.557], [4.339, 10.828, 6.084], [4.352, 1.076, 6.084], [2.984, 4.074, 6.088], [5.706, 7.828, 6.087], [2.732, 9.948, 6.059], [5.96, 1.954, 6.062], [5.923, 9.842, 6.062], [2.768, 2.061, 6.066], [2.846, 6.002, 6.086], [5.843, 5.9, 6.085], [1.386, 1.874, 7.542], [7.304, 10.027, 7.533], [2.874, 7.032, 7.614], [5.814, 4.874, 7.615], [4.487, 7.913, 7.597], [1.585, 3.875, 7.596], [7.102, 8.028, 7.594], [4.2, 3.994, 7.601], [4.386, 11.842, 7.609], [4.304, 0.059, 7.608], [6.023, 1.855, 9.082], [2.667, 10.037, 9.072], [5.883, 9.891, 9.07], [2.806, 2.007, 9.082], [2.864, 5.978, 9.14], [5.826, 5.937, 9.136], [5.642, 7.863, 9.162], [3.042, 4.046, 9.165], [4.292, 10.845, 9.177], [4.395, 1.051, 9.18], [1.474, 1.811, 10.48], [7.213, 10.086, 10.461], [4.373, 3.769, 10.52], [4.319, 8.15, 10.524], [7.08, 8.093, 10.538], [1.613, 3.829, 10.526], [5.848, 4.862, 10.635], [2.848, 7.049, 10.641], [4.376, 11.755, 10.782], [4.31, 0.12, 10.781], [5.803, 0.009, 12.376], [5.28, 10.792, 12.428], [3.391, 1.129, 12.427], [4.311, 8.561, 12.482], [4.38, 3.356, 12.469], [1.956, 4.477, 12.519], [6.721, 7.452, 12.536], [1.01, 2.238, 12.774], [7.67, 9.686, 12.786], [5.468, 5.481, 12.874], [3.218, 6.44, 12.881], [3.606, 10.275, 14.322], [5.067, 1.653, 14.312], [2.791, 2.711, 14.34], [5.886, 9.222, 14.351], [1.725, 0.525, 14.309], [6.95, 11.404, 14.31], [7.251, 5.955, 14.52], [6.165, 3.794, 14.494], [2.524, 8.125, 14.501], [3.808, 4.828, 14.544], [4.884, 7.089, 14.548], [2.107, 4.299, 16.268], [3.159, 6.498, 16.306], [4.191, 8.706, 16.288], [5.249, 10.849, 16.203], [3.417, 1.084, 16.191], [4.494, 3.217, 16.281], [5.537, 5.416, 16.302], [6.594, 7.612, 16.27], [7.61, 9.788, 16.214], [5.796, 0.016, 16.151], [1.067, 2.139, 16.202], [3.83, 4.858, 18.088], [4.878, 7.041, 18.084], [5.915, 9.228, 18.061], [6.953, 11.397, 18.046], [5.159, 1.617, 18.045], [6.212, 3.773, 18.069], [7.259, 5.946, 18.078], [2.484, 8.139, 18.076], [3.509, 10.323, 18.045], [1.704, 0.558, 18.047], [2.771, 2.695, 18.063], [5.567, 5.387, 19.906], [6.593, 7.571, 19.875], [7.626, 9.764, 19.873], [5.788, 0.036, 19.882], [1.033, 2.191, 19.905], [2.123, 4.313, 19.905], [3.162, 6.482, 19.89], [4.198, 8.669, 19.868], [5.245, 10.851, 19.863], [3.42, 1.114, 19.887], [4.488, 3.25, 19.903], [7.274, 5.922, 21.739], [2.482, 8.098, 21.682], [3.538, 10.294, 21.65], [1.698, 0.59, 21.67], [2.775, 2.724, 21.76], [3.827, 4.861, 21.749], [4.886, 7.004, 21.665], [5.917, 9.211, 21.646], [6.967, 11.411, 21.683], [5.125, 1.67, 21.749], [6.205, 3.792, 21.801]]}}], "notes_on_the_results": {"notes": ["the valence edge is the highest level on the k-mesh, without spin–orbit coupling, so the gap and the hole barrier may be a little over this method's converged values"]}, "run_times": ["structure search with the learned potential PET-MAD, 2 runs (238 to 258 atoms): 1,924 to 1,930 s each on 16 vCPUs (AMD EPYC).", "r²SCAN relaxation, 2 runs (238 to 258 atoms): 876 to 1,088 s each on 16 vCPUs (AMD EPYC, Intel Xeon).", "r²SCAN single point (258 atoms): 1,062 s on 60 vCPUs (AMD EPYC).", "r²SCAN single point (238 atoms): 307 s on 60 vCPUs (AMD EPYC)."]}